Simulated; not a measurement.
{"formula": "FeSO4", "space_group": "Pnma", "property": "band gap and magnetic moments under pressure", "method": {"name": "r²SCAN+U (U = 2.5 eV on Fe), from cells of slightly less and more volume with the shape and atoms relaxed, at 0 K", "program": "dft", "known_error": "In our tests of r²SCAN on nine mostly stiff crystals without moments, the gap's dE/d ln V was on average 1.0 eV from the measured one and its dE/dP 7 meV per GPa, though a soft crystal's error per GPa can be many times that, and those tests say nothing of a magnet's slopes."}, "notes": ["The remaining notes are on the crystal's structure and ground state.", "In our tests on oxides, the gap in r²SCAN with a U missed measured ones by 0.5 eV on average, and was about as often too wide as too narrow.", "r²SCAN+U can choose the wrong magnetic order, or give one to a crystal that really has none."], "values": {"gap_slope_with_pressure_meV_per_GPa": -13.8, "gap_slope_with_log_volume_eV": 1.01, "least_direct_gap_slope_with_log_volume_eV": 1.01, "log_moment_slope_with_log_volume": 0.05, "hydrostatic_bulk_modulus_GPa": 73.1}, "structure": {"cell": {"a": 8.752, "b": 6.8, "c": 4.808}, "sites": [["Fe", "4a", 0, 0, 0], ["S", "4c", 0.1777, 0.25, 0.4769], ["O", "4c", 0.1217, 0.25, 0.7682], ["O", "4c", 0.3488, 0.25, 0.4685], ["O", "8d", 0.1255, 0.0701, 0.3377]], "relaxed_in": "r²SCAN+U (U = 2.5 eV on Fe)", "starting_structure": "a measured one from the Crystallography Open Database"}, "ground_state": {"method": "r²SCAN+U", "program": "dft", "energy_above_hull_meV_per_atom": 0, "band_gap_eV": 3.53, "magnetic_order": "antiferromagnetic"}, "notes_on_the_results": {"notes": ["With 2% less and more volume (steps of 0.02 in ln V), and the shape and atoms relaxed, in the same magnetic order, the pressure changes by +1.53 and −1.39 GPa, which is a bulk modulus of 73.1 GPa. Each 1% of volume changes a by 0.11%, b by 0.49% and c by 0.40%.", "The r²SCAN+U gap changes by −20 meV when squeezed and by +20 meV when stretched, so dE/d ln V is 1.01 eV and dE/dP is −13.8 meV per GPa.", "The gap stays direct, so the least direct gap has nearly the same slope.", "The integral of the spin density's size, which is 0.66 μB per atom, changes by −0.10% when squeezed and by +0.09% when stretched, so d ln m/d ln V is 0.05."]}, "run_times": {"this_property": ["r²SCAN+U relaxation in a fixed cell, 6 runs (24 atoms, 144 k-points, spin-polarised): from 39 s (2 steps) to 2.3 min (5 steps) on 16 vCPUs (AMD EPYC), summing to 7.4 min.", "r²SCAN+U single point with band energies, 3 runs (24 atoms, 144 k-points, spin-polarised): from 34 s (bands at 59 k-points) to 42 s (bands at 58 k-points) on 16 vCPUs (AMD EPYC), summing to 1.9 min.", "Together these used 2.5 vCPU-hours."]}}